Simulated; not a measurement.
{"formula": "Sr4RhZn3", "space_group": "Pmm2", "property": "electron–phonon coupling and superconductivity", "method": {"name": "Harmonic phonons and their coupling to the electrons by linear response in r²SCAN, without spin–orbit coupling, and then the isotropic Eliashberg equations, with an assumed μ* of 0.13, the conventional value (arXiv:cond-mat/9604124), which we take at the phonons' root mean square energy", "program": "dft", "known_error": "In our tests on 39 superconductors it gave 0.3 to 5.5 times the measured transition temperature, and typically 1.3 times, on 20 its λ was typically 1.5 times the value inferred from experiment, and a few metals that hardly superconduct, or don't, got transitions of up to 12 K."}, "notes": ["The mesh of phonons stands for a supercell 12 Å wide. The electrons' smearing of 0.4 eV, with which the phonons were calculated, can hide a weak charge-density wave. For the sums over the Fermi surface, the phonons and their coupling were interpolated onto a much denser mesh.", "A transition temperature of zero means that none was found down to 0.1 K."], "caution": "Some of these results are doubtful; see the notes after them.", "values": {"electron_phonon_coupling_lambda": 0.35, "lambda_by_the_element_that_moves": {"Sr": 0.18, "Rh": 0.05, "Zn": 0.13}, "three_lowest_branches_share_of_lambda_percent": 30, "most_strongly_coupled_share_of_the_zone_that_gives_half_of_lambda_percent": 41, "superconducting_temperature_K": 0.0, "superconducting_temperature_at_other_mu_star_K": {"0.10": 0.16, "0.16": 0}, "superconducting_temperature_anisotropic_K": 0.0, "sommerfeld_coefficient_with_phonon_enhancement_mJ_per_K2_per_mol_of_formula_units": 14, "states_of_both_spins_at_fermi_level_per_eV_per_atom": 0.55, "plasma_energy_eV": 3.2, "root_mean_square_fermi_speed_1e6_m_per_s": 0.45, "coupling_weighted_logarithmic_mean_phonon_energy_meV": 8.7, "coupling_weighted_root_mean_square_phonon_energy_meV": 11, "lambda_times_mean_square_phonon_energy_meV2": 42, "phonon_energy_below_which_half_of_lambda_lies_meV": 9.5, "highest_phonon_energy_meV": 24}, "structure": {"cell": {"a": 4.446, "b": 4.582, "c": 11.69}, "sites": [["Sr", "1a", 0, 0, 0], ["Sr", "1b", 0, 0.5, 0.4675], ["Sr", "1c", 0.5, 0, 0.6971], ["Sr", "1d", 0.5, 0.5, 0.2031], ["Rh", "1a", 0, 0, 0.2901], ["Zn", "1b", 0, 0.5, 0.7896], ["Zn", "1c", 0.5, 0, 0.3913], ["Zn", "1d", 0.5, 0.5, 0.8993]], "relaxed_in": "r²SCAN", "starting_structure": "a calculated one from the Alexandria database"}, "ground_state": {"method": "r²SCAN", "program": "dft", "energy_above_hull_meV_per_atom": 25, "magnetic_order": "none"}, "notes_on_the_results": {"notes": ["The density of states is averaged over much less than 0.1 eV, and a mean over that range differs from it.", "With an eighth of the points on the mesh for the Fermi surface, λ comes out within 1%. The full mesh's density of states is within 3% of the converged one. The phonons' own mesh wasn't refined. The phonons were calculated directly at none of the wavevectors that would double the primitive cell, so an instability there could be missed."]}, "run_times": {"this_property": ["r²SCAN single point, 2 runs (8 atoms): 24 s (36 k-points) and 50 s (384 k-points) on 4 vCPUs (Intel Xeon).", "r²SCAN relaxation (8 atoms, 168 k-points, 2 steps): 9 s on 16 vCPUs (Intel Xeon).", "r²SCAN DFPT electron–phonon coupling with its ground state, Boltzmann resistivity and Eliashberg equations (8 atoms, 243 k-points, 9-point q-mesh, 4,608-point fine k- and q-mesh): 18 min on 60 vCPUs (Intel Xeon).", "Together these used 18 vCPU-hours."]}}